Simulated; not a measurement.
{"formula": "SrAgSF", "space_group": "P4/nmm", "property": "lattice thermal conductivity", "of": {"temperature_K": 300}, "method": {"name": "harmonic phonons by finite displacements in r²SCAN", "program": "Our DFT code for the forces and phonopy 4.13 for the interpolation, with our own scripts for the force constants and sums", "known_error": "In our tests of r²SCAN, 11 of 136 crystals with a measured structure had an imaginary mode, and in 7 crystals whose lowest mode was at 20i to 73i cm⁻¹, VASP's lay within 9 cm⁻¹ of it."}, "notes": ["The remaining notes are on the crystal's structure and ground state.", "r²SCAN puts Cu's and Ag's filled d levels too high, so such a compound's gap is typically 0.6 to 1.1 eV too narrow, and can close."], "caution": "Some of these results are doubtful; see the notes after them.", "structure": {"origin_choice": 2, "cell": {"a": 4.066, "c": 9.117}, "sites": [["Ag", "2a", 0.75, 0.25, 0], ["Sr", "2c", 0.25, 0.25, 0.345], ["S", "2c", 0.25, 0.25, 0.8067], ["F", "2b", 0.75, 0.25, 0.5]], "relaxed_in": "r²SCAN", "starting_structure": "a calculated one from the Materials Project"}, "values": {"conductivity_W_per_m_K": null}, "ground_state": {"method": "r²SCAN", "program": "our DFT code", "energy_above_hull_meV_per_atom": 0, "magnetic_order": "none"}, "notes_on_the_results": {"notes": ["No conductivity was calculated, since the Boltzmann equation needs every phonon to be real.", "There are imaginary modes at 2 of the 7 wavevectors that were calculated. The lowest calculated mode is 9i cm⁻¹ at A. It has 100% of its kinetic energy on Ag, and moves the atoms mostly perpendicular to c. Ag moves furthest. So the crystal would probably distort at 0 K, unless zero-point motion prevents it. Heat can make such a structure stable, which harmonic phonons can't show."]}, "run_times": {"this_property": ["Our DFT code, r²SCAN single point, 9 runs (8 atoms, 144 k-points): 10 to 24 s each on 4 vCPUs (AMD EPYC), summing to 3.1 min.", "Our DFT code, r²SCAN single point, 22 runs: from 9 s (16 atoms, 72 k-points) to 43 s (32 atoms, 36 k-points) on 16 vCPUs (AMD EPYC), summing to 7.5 min.", "Our DFT code, r²SCAN DFPT permittivity and Born charges with their ground state (8 atoms, 100 k-points, further k-points of its own for the field's response): 54 s on 4 vCPUs (AMD EPYC).", "phonopy, phonon spectrum and thermal properties from given force constants (8 atoms): 2 s on 4 vCPUs (AMD EPYC).", "phonopy, phonon density of states from given force constants (8 atoms): 2 s on 4 vCPUs (AMD EPYC).", "Together these used 2.3 vCPU-hours."]}}